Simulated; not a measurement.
{"material": "R-3m MoB₂(10-14) on P-3m1 Ni₂In₃(0001)", "family": "joints between two conductors", "design": {"substrate": "Ni2In3", "film": "MoB2", "fit": 1}, "method": "One abrupt interface between two stoichiometric slabs in vacuum, at 0 K, with the film strained to the substrate. Indices are on the axes of each space group's standard setting. Each crystal was relaxed beforehand in r²SCAN+rVV10 in VASP. The learned potential PET-MAD ranked its faces and endings, and with D3 chose the arrangement, and but for magnetic metals and some other magnets set the film's thinning and inner displacements and each slab's far face, which DFT holds as they are. r²SCAN+rVV10 in our DFT code (PAW, 480 eV, dipole correction) relaxed up to 6 Å on each side of the interface, and the same atoms of each slab alone, for up to three pairs of endings. The values are those of the pair with the highest work of separation less the cost of its two cuts, which is the potential's less what the bare slabs gain in DFT.", "check_against_measurements": {"summary": "The works were compared with published values for 30 pairs. The 6 pairs of solid elements, whose values rest on estimated surface energies, were 0.27 J/m² off (root mean square), but the 24 of a metal on a carbide, nitride or boride, mostly measured as liquid drops and then raised by 28% (the median by which the solid metals' calculated surface energies exceed their liquids' measured surface tensions), were 1.3 J/m² too high on average, and their differences hardly beat predicting none (1.15 against 1.26 J/m²). The work functions of 41 faces, nearly all of elements, were 0.31 eV off, and 0.11 eV too low on average. Works between other compounds, and the distance, are unchecked. About a fifth of the library was added after this comparison: most of its magnets, ordered alloys and semimetals, every crystal of over 24 atoms, and those with Pr, Nd or a noble gas.", "properties": {"work of separation": {"bar": "missed, with an error in a change of 1.18 J/m², against a bar of 0.45 and 1.44 for predicting no change", "least_change_taken_as_resolved": "1.45 J/m²"}, "contact potential": {"bar": "missed, with an error in a change of 0.41 eV, against a bar of 0.30 and 0.82 for predicting no change", "least_change_taken_as_resolved": "0.45 eV"}}}, "warnings": ["Nothing tests whether the two crystals would react, or whether this interface could be grown. Other faces, endings or oxygen contents can give very different values."], "caution": "Some of these results are doubtful; see the notes after them.", "substrate": {"formula": "Ni2In3", "space_group": "P-3m1", "lattice_lengths_A": [4.377, 4.377, 5.264], "face": "(0001)", "cells_in_the_ending": 1, "outer_planes_before_relaxing": "In, Ni at 1.1 Å, In at 1.9 Å, Ni at 2.6 Å", "bare_work_function_eV": 4.34}, "film": {"formula": "MoB2", "space_group": "R-3m", "lattice_lengths_A": [3.009, 3.009, 20.905], "face": "(10-14)", "cells_in_the_ending": 1, "outer_planes_before_relaxing": "MoB₂, MoB₂ at 1.0 Å, MoB₂ at 2.4 Å", "note": "The lattice lengths are the unstrained crystal's, and the bare levels the strained film's.", "bare_work_function_eV": 4.95}, "fit": "3 cells of MoB₂(10-14) on 4 of Ni₂In₃(0001), with [20-2-1] along [1-100], in 66.4 Å² and 150 atoms; the film is strained by −2.6% and −3.0% in the plane and +1.3% along its normal", "values": {"work_of_separation_J_per_m2": 2.16, "shortest_distance_across_A": 2.08, "contact_potential_eV": 0.6}, "standard_errors": {}, "definitions": {"work_of_separation_J_per_m2": "The energy to part the interface into two relaxed slabs, with the film still strained.", "shortest_distance_across_A": "The shortest distance between an atom of the substrate and one of the film.", "contact_potential_eV": "The film's work function less the substrate's, on the bare faces that join."}, "search": ["the learned potential PET-MAD, with D3's dispersion, relaxed 32 placings, and has a work of separation of 2.28 J/m² for this one", "Ni₂In₃ ends, before relaxing and in one cell of its face, in In, Ni at 1.1 Å, In at 1.9 Å, Ni at 2.6 Å", "MoB₂ ends, before relaxing and in one cell of its face, in MoB₂, MoB₂ at 1.0 Å, MoB₂ at 2.4 Å"], "other_endings": [], "bonding": "shortest distance across 2.08 Å (B–Ni, the film's atom first); contacts within 1.17 times their covalent radii and 0.7 Å of both atoms' shortest: B–Ni 3.0 per nm² at 2.08 Å, B–In 7.5 per nm² at 2.26–2.60 Å, Mo–Ni 3.0 per nm² at 2.69–2.70 Å, Mo–In 6.0 per nm² at 2.85–2.90 Å", "structure": {"cell_A": [[0.0, 7.581, 0.0], [-8.754, 0.0, 0.0], [0.0, 0.0, 40.32]], "symbols": "In Ni In Ni In In Ni In Ni In In Ni In Ni In In Ni In Ni In In Ni In Ni In In Ni In Ni In In Ni In Ni In In Ni In Ni In In Ni In Ni In In Ni In Ni In In Ni In Ni In In Ni In Ni In B Mo B B Mo B B Mo B B Mo B B Mo B B Mo B B Mo B B Mo B B Mo B B Mo B B Mo B B Mo B B Mo B B Mo B B Mo B B Mo B B Mo B B Mo B B Mo B B Mo B B Mo B B Mo B B Mo B B Mo B B Mo B B Mo B B Mo B B Mo B B Mo B B Mo B", "substrate_atoms": 60, "positions_from_the_learned_potential_A": [[-4.37, 2.53, 6.87], [-2.18, 1.26, 7.95], [-4.38, 7.58, 8.66], [-4.38, 2.53, 9.52], [-2.19, 1.26, 10.56], [-4.38, 2.53, 12.11], [-2.19, 1.26, 13.23], [-4.38, -0.0, 13.97], [-4.38, 2.53, 14.72], [-2.19, 1.26, 15.84], [-4.35, 2.5, 17.46], [-2.19, 1.2, 18.59], [-4.36, 0.06, 19.39], [-3.62, 2.18, 21.12], [-2.19, 0.01, 21.69], [-6.56, 6.32, 6.87], [-4.37, 5.05, 7.95], [-6.56, 3.79, 8.66], [-6.57, 6.32, 9.52], [-4.38, 5.05, 10.56], [-6.57, 6.32, 12.11], [-4.38, 5.05, 13.23], [-6.57, 3.79, 13.97], [-6.57, 6.32, 14.72], [-4.38, 5.05, 15.84], [-6.56, 6.36, 17.34], [-4.36, 5.11, 18.4], [-6.56, 3.78, 19.07], [-6.56, 6.27, 19.89], [-4.33, 4.92, 20.92], [-8.75, 2.53, 6.87], [-6.56, 1.26, 7.95], [-8.75, 7.58, 8.66], [-8.75, 2.53, 9.52], [-6.57, 1.26, 10.56], [-0.0, 2.53, 12.11], [-6.57, 1.26, 13.23], [0.0, 0.0, 13.97], [-0.0, 2.53, 14.72], [-6.57, 1.26, 15.84], [-0.02, 2.5, 17.46], [-6.56, 1.23, 18.49], [-0.01, 0.07, 19.39], [-0.75, 2.18, 21.12], [-6.55, 1.44, 21.06], [-2.18, 6.32, 6.87], [-8.75, 5.05, 7.95], [-2.19, 3.79, 8.66], [-2.19, 6.32, 9.52], [-8.75, 5.05, 10.56], [-2.19, 6.32, 12.11], [-0.0, 5.05, 13.23], [-2.19, 3.79, 13.97], [-2.19, 6.32, 14.72], [-0.0, 5.05, 15.84], [-2.19, 6.33, 17.28], [-0.02, 5.11, 18.4], [-2.19, 3.62, 19.27], [-2.18, 6.14, 19.71], [-0.03, 4.92, 20.92], [-8.02, 5.72, 33.27], [-0.73, 4.04, 33.33], [-8.02, 2.33, 33.45], [-0.73, 1.87, 32.81], [-2.19, 0.22, 32.42], [-0.73, 6.1, 32.53], [-0.73, 4.74, 31.17], [-8.02, 3.0, 31.11], [-0.73, 1.25, 31.05], [-2.19, 0.9, 30.23], [-0.73, 6.69, 30.15], [-2.19, 4.94, 30.08], [-8.02, 3.61, 28.82], [-0.73, 1.85, 28.75], [-8.02, 0.07, 28.69], [-0.73, 7.32, 27.87], [-2.19, 5.54, 27.8], [-0.73, 3.79, 27.73], [-0.73, 2.47, 26.47], [-8.03, 0.71, 26.4], [-0.73, 6.5, 26.33], [-2.19, 6.15, 25.52], [-0.72, 4.4, 25.45], [-2.19, 2.67, 25.36], [-8.05, 1.31, 24.11], [-0.73, 7.17, 24.13], [-8.01, 5.47, 23.84], [-0.72, 5.07, 23.16], [-2.19, 3.31, 23.08], [-0.72, 1.55, 23.08], [-2.19, 5.72, 33.27], [-3.65, 4.04, 33.33], [-2.19, 2.33, 33.45], [-3.65, 1.87, 32.81], [-5.1, 0.22, 32.42], [-3.65, 6.1, 32.53], [-3.65, 4.74, 31.17], [-2.19, 3.0, 31.11], [-3.65, 1.25, 31.05], [-5.11, 0.9, 30.23], [-3.65, 6.69, 30.15], [-5.1, 4.94, 30.08], [-2.19, 3.61, 28.82], [-3.64, 1.85, 28.75], [-2.19, 0.07, 28.69], [-3.64, 7.32, 27.87], [-5.1, 5.54, 27.81], [-3.64, 3.78, 27.73], [-3.64, 2.47, 26.47], [-2.19, 0.71, 26.39], [-3.65, 6.5, 26.33], [-5.11, 6.15, 25.52], [-3.65, 4.4, 25.45], [-5.1, 2.66, 25.38], [-2.19, 1.36, 24.1], [-3.64, 7.17, 24.13], [-2.19, 5.44, 23.85], [-3.65, 5.07, 23.16], [-5.11, 3.31, 23.15], [-3.66, 1.55, 23.08], [-5.11, 5.72, 33.27], [-6.56, 4.04, 33.33], [-5.1, 2.33, 33.45], [-6.56, 1.87, 32.81], [-8.02, 0.22, 32.42], [-6.56, 6.1, 32.53], [-6.56, 4.74, 31.17], [-5.1, 3.0, 31.11], [-6.56, 1.25, 31.05], [-8.02, 0.9, 30.23], [-6.56, 6.69, 30.15], [-8.02, 4.94, 30.08], [-5.1, 3.61, 28.82], [-6.56, 1.85, 28.75], [-5.1, 0.07, 28.69], [-6.56, 7.32, 27.88], [-8.02, 5.54, 27.81], [-6.56, 3.79, 27.74], [-6.56, 2.46, 26.47], [-5.1, 0.71, 26.4], [-6.56, 6.51, 26.33], [-8.02, 6.15, 25.52], [-6.56, 4.41, 25.47], [-8.03, 2.66, 25.38], [-5.08, 1.31, 24.11], [-6.56, 7.17, 24.11], [-5.12, 5.47, 23.84], [-6.56, 5.04, 23.13], [-8.02, 3.31, 23.15], [-6.57, 1.59, 23.3]], "relaxed_positions_A": [[-4.37, 2.53, 6.87], [-2.18, 1.26, 7.95], [-4.38, 7.58, 8.66], [-4.38, 2.53, 9.52], [-2.19, 1.26, 10.56], [-4.38, 2.53, 12.11], [-2.19, 1.26, 13.23], [-4.38, 0.0, 13.97], [-4.38, 2.53, 14.72], [-2.19, 1.26, 15.84], [-4.36, 2.5, 17.48], [-2.19, 1.17, 18.67], [-4.36, 0.03, 19.35], [-3.58, 2.15, 21.12], [-2.19, 0.0, 21.67], [-6.56, 6.32, 6.87], [-4.37, 5.05, 7.95], [-6.56, 3.79, 8.66], [-6.57, 6.32, 9.52], [-4.38, 5.05, 10.56], [-6.57, 6.32, 12.11], [-4.38, 5.05, 13.23], [-6.57, 3.79, 13.97], [-6.57, 6.32, 14.72], [-4.38, 5.05, 15.84], [-6.57, 6.34, 17.34], [-4.38, 5.09, 18.42], [-6.57, 3.72, 19.2], [-6.56, 6.26, 19.87], [-4.29, 4.94, 20.94], [-8.75, 2.53, 6.87], [-6.56, 1.26, 7.95], [-8.75, 7.58, 8.66], [-8.75, 2.53, 9.52], [-6.57, 1.26, 10.56], [0.0, 2.53, 12.11], [-6.57, 1.26, 13.23], [0.0, 0.0, 13.97], [0.0, 2.53, 14.72], [-6.57, 1.26, 15.84], [-0.01, 2.5, 17.48], [-6.56, 1.21, 18.52], [-0.01, 0.03, 19.35], [-0.8, 2.15, 21.12], [-6.56, 1.18, 21.14], [-2.18, 6.32, 6.87], [-8.75, 5.05, 7.95], [-2.19, 3.79, 8.66], [-2.19, 6.32, 9.52], [-8.75, 5.05, 10.56], [-2.19, 6.32, 12.11], [0.0, 5.05, 13.23], [-2.19, 3.79, 13.97], [-2.19, 6.32, 14.72], [0.0, 5.05, 15.84], [-2.19, 6.34, 17.27], [0.0, 5.09, 18.42], [-2.19, 3.62, 19.27], [-2.19, 6.13, 19.69], [-0.09, 4.94, 20.94], [-8.02, 5.74, 33.31], [-0.73, 4.05, 33.37], [-8.02, 2.34, 33.5], [-0.73, 1.89, 32.86], [-2.19, 0.23, 32.47], [-0.73, 6.11, 32.58], [-0.73, 4.75, 31.22], [-8.02, 3.01, 31.16], [-0.73, 1.26, 31.1], [-2.19, 0.91, 30.28], [-0.73, 6.71, 30.2], [-2.19, 4.95, 30.13], [-8.02, 3.63, 28.87], [-0.73, 1.87, 28.8], [-8.02, 0.09, 28.73], [-0.73, 7.34, 27.92], [-2.19, 5.56, 27.84], [-0.73, 3.8, 27.78], [-0.73, 2.5, 26.51], [-8.03, 0.74, 26.44], [-0.73, 6.54, 26.36], [-2.19, 6.18, 25.55], [-0.72, 4.44, 25.48], [-2.19, 2.69, 25.41], [-8.06, 1.35, 24.14], [-0.74, 7.17, 24.15], [-8.01, 5.48, 23.87], [-0.73, 5.07, 23.21], [-2.19, 3.31, 23.12], [-0.72, 1.58, 23.12], [-2.19, 5.74, 33.31], [-3.65, 4.05, 33.37], [-2.19, 2.34, 33.5], [-3.65, 1.89, 32.86], [-5.1, 0.23, 32.47], [-3.65, 6.11, 32.58], [-3.65, 4.75, 31.22], [-2.19, 3.01, 31.16], [-3.65, 1.26, 31.1], [-5.11, 0.91, 30.28], [-3.65, 6.71, 30.2], [-5.11, 4.95, 30.13], [-2.19, 3.63, 28.87], [-3.65, 1.87, 28.8], [-2.19, 0.09, 28.73], [-3.65, 7.34, 27.92], [-5.11, 5.56, 27.83], [-3.64, 3.8, 27.78], [-3.64, 2.5, 26.51], [-2.19, 0.75, 26.45], [-3.65, 6.54, 26.36], [-5.11, 6.19, 25.54], [-3.66, 4.44, 25.48], [-5.1, 2.69, 25.43], [-2.19, 1.39, 24.15], [-3.64, 7.17, 24.15], [-2.19, 5.43, 23.92], [-3.64, 5.07, 23.21], [-5.11, 3.32, 23.14], [-3.65, 1.58, 23.12], [-5.11, 5.74, 33.31], [-6.56, 4.05, 33.37], [-5.11, 2.34, 33.5], [-6.56, 1.89, 32.86], [-8.02, 0.23, 32.47], [-6.57, 6.11, 32.58], [-6.56, 4.75, 31.22], [-5.1, 3.01, 31.16], [-6.56, 1.26, 31.1], [-8.02, 0.91, 30.28], [-6.56, 6.71, 30.2], [-8.02, 4.95, 30.13], [-5.1, 3.63, 28.87], [-6.56, 1.87, 28.8], [-5.11, 0.09, 28.73], [-6.56, 7.34, 27.92], [-8.02, 5.56, 27.83], [-6.56, 3.79, 27.77], [-6.56, 2.5, 26.5], [-5.1, 0.74, 26.44], [-6.56, 6.55, 26.36], [-8.02, 6.19, 25.54], [-6.56, 4.44, 25.49], [-8.03, 2.69, 25.43], [-5.07, 1.35, 24.14], [-6.56, 7.17, 24.13], [-5.12, 5.47, 23.87], [-6.56, 5.05, 23.14], [-8.02, 3.32, 23.15], [-6.56, 1.63, 23.35]], "largest_force_eV_per_A": 0.036}, "notes_on_the_results": {"warnings": ["The joined cell has rearranged, moving an atom of Ni in Ni₂In₃ by 1.4 Å, and another search could end elsewhere."]}, "run_times": ["structure search with the learned potential PET-MAD and D3 (150 atoms): 191 s on 16 vCPUs (AMD EPYC).", "r²SCAN+rVV10 relaxation of a slab in our DFT code, 3 runs (60 to 150 atoms): 29 to 258 s each on 16 vCPUs (AMD EPYC, Intel Xeon).", "r²SCAN+rVV10 single point of a slab in our DFT code, 3 runs (60 to 150 atoms): 54 to 208 s each on 16 vCPUs (AMD EPYC, Intel Xeon)."]}